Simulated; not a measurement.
{"formula": "CsCl", "space_group": "Pm-3m", "property": "the elastic constants, and the bulk, shear and Young's moduli", "method": {"name": "small strains, starting from the crystal as relaxed in optB88-vdW", "program": "VASP 6.6.1", "run_in": "optB88-vdW", "as_run": ["VASP strained the relaxed crystal, in optB88-vdW."], "in_general": "The cell is strained slightly along each independent direction, its atoms are relaxed, and the elastic constants are read from the stresses, in the ground state's own method and magnetic order. The moduli are Hill's means for a dense polycrystal at 0 K. They say how a perfect crystal gives at first, and nothing of when it yields or breaks. Our DFT code, VASP or ABINIT gives the forces and stresses, and our own scripts fit the constants to them. Outside our DFT code they also relax the atoms, and they correct VASP's stress for its cutoff."}, "notes": ["VASP strained the relaxed crystal, in optB88-vdW."], "structure": {"cell": {"a": 4.104}, "sites": [["Cs", "1a", 0, 0, 0], ["Cl", "1b", 0.5, 0.5, 0.5]], "relaxed_in": "optB88-vdW", "starting_structure": "a measured one from the Crystallography Open Database"}, "values": {"bulk_modulus_in_GPa": 20, "shear_modulus_in_GPa": 12, "Young's_modulus_in_GPa": 30}, "notes_on_the_results": {"notes": ["Elastic constants in GPa (atoms relaxed under strains of about 1%): C₁₁ = 39.1, C₁₂ = 10.7, C₄₄ = 10.6.", "A polycrystal, by Hill's mean: bulk modulus 20.2 GPa, shear modulus 11.9 GPa, Young's modulus 29.9 GPa, Poisson's ratio 0.25."]}, "run_times": {"this_calculation": ["The learned potential PET-OMat, finite-difference Hessian to precondition DFT's relaxation, 2 runs (2 atoms): 1 s each on 4 vCPUs (AMD EPYC).", "VASP, optB88-vdW relaxation in a fixed cell for the elastic constants, 2 runs (2 atoms, 256 k-points, 1 step): 20 to 22 s each on 16 vCPUs (AMD EPYC).", "Together these used 11 vCPU-minutes."]}}